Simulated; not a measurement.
{"formula": "Eu2BiNbO6", "space_group": "C2/m", "property": "Bader charges", "method": {"name": "r²SCAN, with Bader's analysis of the density", "program": "our DFT code", "known_error": "In our tests on over 100 crystals, our DFT code's and VASP's mean charges of an element differed by 0.01 e in the median, and by about 0.3 e at most, in perchlorates, where our DFT code's match a calculation with all the electrons."}, "notes": ["A Bader charge is not an oxidation state: in a salt it's usually smaller, and in an alloy it also counts how the atoms share the space.", "Our own script averages the atoms' charges, and gives any maximum of the density on a bond between two like atoms of a non-metal or metalloid to those atoms.", "The values leave out spin–orbit coupling.", "The remaining notes are on the crystal's structure and ground state.", "r²SCAN can make the volume of a compound of divalent Eu 5% too small.", "r²SCAN puts europium's filled 4f states too high, so the real gap may be much wider than r²SCAN's.", "r²SCAN can choose the wrong magnetic order, or give one to a crystal that really has none."], "caution": "The crystal's structure or ground state is in some doubt; see the notes after the results.", "structure": {"cell": {"a": 10.042, "b": 5.861, "c": 5.96, "beta": 123.69}, "sites": [["Eu", "4i", 0.2463, 0, 0.7231], ["Bi", "2a", 0, 0, 0], ["Nb", "2d", 0, 0.5, 0.5], ["O", "4i", 0.2771, 0, 0.162], ["O", "8j", 0.0685, 0.2619, 0.3432]], "relaxed_in": "r²SCAN", "starting_structure": "a calculated one from the Open Quantum Materials Database"}, "values": {"mean_charges_e": {"Eu": 1.66, "Bi": 1.88, "Nb": 2.78, "O": -1.33}, "mean_basin_volumes_Å3": {"Eu": 18.2, "Bi": 17.4, "Nb": 9.1, "O": 13.8}}, "ground_state": {"method": "r²SCAN", "program": "our DFT code", "energy_above_hull_meV_per_atom": 146, "magnetic_order": "ferromagnetic", "kind_of_order_is_decided_in_this_method": false}, "notes_on_the_results": {"notes": ["The remaining notes are on the crystal's structure and ground state.", "Going by its formulas, the lowest mixture of competing phases holds more trivalent Eu than the crystal does. r²SCAN binds that ion too weakly, and so puts the crystal too low against that mixture.", "The magnetic order is undecided, since the lowest states are too close to rank with confidence."]}, "run_times": {"this_property": ["Our DFT code, r²SCAN single point with Bader charges (10 atoms, 600 k-points, spin-polarised): 63 s on 16 vCPUs (Intel Xeon)."]}}